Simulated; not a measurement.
{"formula": "TiTe", "space_group": "P-6m2", "property": "orbital make-up of the electronic states", "method": {"name": "r²SCAN, with Löwdin's projections of the states", "program": "our DFT code", "known_error": "In our tests on 61 crystals, our DFT code and VASP agreed within 0.05 eV on a centre and 1 point on a share nine times in ten, but another choice of orbitals often changes a share by 10 to 60% of itself, and typically moves a centre by 0.1 eV, or by 0.3 for an early metal's d and 0.7 for a metal's p."}, "notes": ["Our DFT code projects the states on free atoms' orbitals, made orthogonal by Löwdin's method, and our own script averages over energy, so counts and shares are approximate.", "A shell's centre is the mean energy of the middle 80% of its filled states, over all its element's atoms, and its marks are the means around their 10% and 90% points. Its count includes its share of the bonds, so a formally empty shell has one too.", "Energies are from the Fermi level, and states are counted down to −17 eV. A shell may have gaps between its marks, so its centre is a mean and needn't be a level. Weight in a distant band can pull a mark far out, and the centre too.", "Densities of states are of both spins, and are converged to about 5%, except beside narrow peaks and in dips. Those at the Fermi level are averaged over about 0.1 eV, so beside a steep edge they take in its tail.", "The rest of the states lies in shells that aren't named, such as most elements' outer s, or in no orbital, as between the atoms. Most metals' empty p shells aren't projected on, so their neighbours' counts and shares take in part of that weight.", "These states are calculated without spin–orbit coupling, which would split Te 5p."], "caution": "The crystal's structure or ground state is in some doubt; see the notes after the results.", "values": {"filled_shells": {"Ti 3d": {"electrons_per_atom": 3.1, "centre_eV": -1.93, "lower_mark_eV": -5.8, "upper_mark_eV": -0.4}, "Te 5s": {"electrons_per_atom": 1.7, "centre_eV": -12.59, "lower_mark_eV": -13.5, "upper_mark_eV": -10.5}, "Te 5p": {"electrons_per_atom": 4.4, "centre_eV": -4.35, "lower_mark_eV": -6.3, "upper_mark_eV": -2.5}}, "states_at_the_fermi_level_per_eV_per_atom": 0.25, "mean_states_per_eV_per_atom_in_ranges_from_the_fermi_level": {"−1.5 to 0 eV": 0.67, "−0.3 to 0 eV": 0.27, "0 to 0.3 eV": 0.38, "0 to 1.5 eV": 1.34}, "shares_at_the_fermi_level_percent": {"Ti 3d": 96, "Te 5p": 1, "the rest": 3}, "states_at_the_fermi_level_per_eV_per_atom_of_its_element": {"Ti 3d": 0.48, "Te 5s": 0.0, "Te 5p": 0.005}}, "structure": {"cell": {"a": 3.673, "c": 3.636}, "sites": [["Ti", "1a", 0, 0, 0], ["Te", "1d", "1/3", "2/3", 0.5]], "relaxed_in": "r²SCAN", "starting_structure": "a calculated one from the Open Quantum Materials Database"}, "ground_state": {"method": "r²SCAN", "program": "our DFT code", "energy_above_hull_meV_per_atom": 111, "magnetic_order": "none"}, "notes_on_the_results": {"notes": ["Within 1.5 eV of the Fermi level the density of states, per eV and atom and averaged over about 0.1 eV, is highest (3.16) at +1.30 eV. It stays above half of that from +1.07 to +1.48 eV. Within 1.5 eV of the Fermi level it is lowest (0.033) at the lower end of that range.", "The remaining notes are on the crystal's structure and ground state.", "Another structure of this formula, one built by analogy with a form of ZrTe, in space group Pnma, lies 68 meV per atom below the crystal."]}, "run_times": {"this_property": ["Our DFT code, r²SCAN single point with density of states (2 atoms, 1,210 k-points, 7,938-point k-mesh for the density of states): 15 s on 4 vCPUs (AMD EPYC)."]}}